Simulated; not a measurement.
{"formula": "Cu2AuSi", "space_group": "Pmm2", "property": "Mössbauer parameters", "of": {"nucleus": "197Au"}, "method": {"name": "r²SCAN", "program": "dft", "known_error": "Those of linear gold(I) were 11 to 38% too small, and those of square-planar gold(III) up to 1.9 mm/s off, most of all where the measured one is near zero."}, "notes": ["Spin–orbit coupling is left out, which can move the gradients at and beside Au. In our tests it moved some heavy elements' by next to nothing, and Bi's in Bi₂Se₃ by over half."], "structure": {"cell": {"a": 2.864, "b": 4.109, "c": 4.621}, "sites": [["Cu", "1a", 0, 0, 0], ["Cu", "1b", 0, 0.5, 0.3001], ["Au", "1c", 0.5, 0, 0.5122], ["Si", "1d", 0.5, 0.5, 0.8626]], "relaxed_in": "r²SCAN", "starting_structure": "a calculated one from the Alexandria database"}, "values": {"sites": {"Au": {"isomer_shift_mm_per_s": null, "quadrupole_splitting_mm_per_s": -0.65, "Vzz_1e21_V_per_m2": -5.83, "asymmetry": 0.53, "Vzz_axis": "along a (towards a neighbouring Au)"}}}, "ground_state": {"method": "r²SCAN", "program": "dft", "energy_above_hull_meV_per_atom": 98, "magnetic_order": "none"}, "notes_on_the_results": {"notes": ["The parameters are for atoms at rest. Velocities are for the γ ray of 77.3 keV. The splitting has the sign of eQVzz, for the ground level's tabulated quadrupole moment Q of +547 mb (Stone, IAEA, INDC(NDS)-0833, 2021).", "At Au the isomer shift comes out as +1.56 mm/s.", "By Löwdin's projections in the DFT code, Au's d orbitals hold 9.67 electrons, and dxy + dx²−y² − (dxz + dyz)/2 − dz² is −0.05, with z along the axis of Vzz. These counts move charge from anions to cations, so they compare only between sites with like neighbours, and to about 0.03 electron. A positive imbalance makes Vzz more positive, but uneven p orbitals, which aren't counted, often outweigh it.", "The isomer shift is against a source in Pt, from the density at the nucleus by a straight line that is fitted to the measured shifts of 12 sites. It misses those by nearly a fifth of their range, so the shift isn't given as a value."]}, "run_times": {"this_property": ["r²SCAN single point with electric field gradients (4 atoms, 18,088 k-points): 2.6 min on 4 vCPUs (Intel Xeon).", "r²SCAN single point with electric field gradients on a coarser k-mesh as a check (4 atoms, 7,098 k-points): 57 s on 4 vCPUs (Intel Xeon).", "r²SCAN single point (4 atoms, 3,740 k-points): 83 s on 4 vCPUs (Intel Xeon).", "Together these used 20 vCPU-minutes."]}}